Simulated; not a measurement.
{"title": "Electromigration: the electrons' wind on dissolved Hf as it jumps into a vacancy of Ta", "method": "Plane-wave PAW DFT, at 570 eV with a Fermi–Dirac smearing of 0.1 eV and no spin–orbit coupling, in a cell of 64 sites at the cold lattice. r²SCAN relaxed this named jump's ends, from shaken starts, and its path, by a nudged elastic band of five images, and searched its start and top for lower electronic states. Other routes through the crystal weren't searched here. On a spline through that band, and with no further relaxation, 9 images (half of them by symmetry) gave self-consistent Hamiltonians on 5×5×5 k-points, which the program projected on s, p and d orbitals on 2×2×2. The highest energy is that of a parabola through the top three. The wind is from our own script, and not from that program. It sets each Hamiltonian into the infinite crystal, solves for the scattered waves at the Fermi level (broadened by 0.06 eV) to all orders, fills them as a current would with one relaxation time for all, and sums their work on the atom and its yielding neighbours. Between images it interpolates the Hamiltonians by a cubic, and takes more points of that wherever the force peaks. PBEsol, RPBE and LAK take the same path, scaled to each one's own volume of the crystal, and start from the same spin state. This is a jump in the bulk, whereas atoms in a thin line mostly move along its boundaries and faces. LAK's energies aren't given.", "our tests": "From cells of 64 sites to ones of 108 or 125, r²SCAN's K changed by 1 to 11% for the own atoms of Al, Cu and Mo, by 9 µΩ·cm (over half of a value near zero) for Rh's, and by 40% for Ni in NiAl. From about 100 sites to twice as many, it changed by 7% for that jump and by 4% for one of Al in CuAl2. Twice as many images changed it by 2% or less for Mn in Cu and Nb in Al3Nb, by 3 and 12 µΩ·cm (17% and nearly all, of values near zero) for Ir in IrAl and Rh in RhSi, and by 6 to 48% for Co in Cu, Rh, Ir, W and Co2Si, whose electronic state seems to switch on the way. A band of 11 images changed it by at most 5% in five crooked jumps, and twice the broadening raised Mo's by 11%. On unrelaxed jumps in PBEsol, a rough second route through the program's own linear response gave the force at the top within about 15% in Cu and Al and 35% in Mo. The single relaxation time is untested, and matters most where electrons and holes nearly cancel.", "lab check": "This method missed its lab check. Against 14 firmly measured effective charges times resistivities, nearly all in noble or simple metals, the main method had the wrong sign in 1 (sodium, whose cold cell distorted), and erred by a factor of 1.7 on average, with a wrong sign counted as tenfold. Against 14 less certain ones it had the wrong sign in 4, and the factor was 3.3. In transition metals its sign was wrong in 3 of 4. Most measurements include the direct force, and laboratories differ severalfold. We found none for Ru, Mo, Rh, Ir, W or a compound.", "host": {"formula": "Ta", "structure": "bcc", "space group": "Im-3m (229)", "a, b and c in r²SCAN, Å": [3.305, 3.305, 3.305]}, "jump": {"sites": "from the Ta site to another", "length, Å": 2.86, "in units of a, b and c": [0.5, 0.5, 0.5]}, "result": {"about": "K is the current's work over the whole jump, divided by the jump's length, the charge e and the current density. It's negative where the atom is pushed along the electrons' flow, towards the anode, and K over the metal's resistivity is the wind's part of this jump's effective charge Z*. The field's direct force isn't in it. An element's measured Z* combines all the jumps that carry it through the crystal, and a solute's also has the flow of vacancies around it.", "the wind's coefficient K, in µΩ·cm, for a current along the jump": {"r²SCAN": 66, "PBEsol": 74, "RPBE": 66, "LAK": 35}, "K with the Fermi level 0.05 eV lower and higher, in r²SCAN": [65, 67], "direction": "As calculated, with the current along the jump, the wind pushes it against the electrons' flow in each method, and their range is 65% of their mean. K's real sign may be the opposite, since this method often had the wrong sign against the few, uncertain measurements in transition metals.", "the size of its mean force at 10 MA/cm², in r²SCAN, eV/µm": 0.066, "the highest energy over the start, with no current, eV": {"r²SCAN": 0.59, "PBEsol": 0.51, "RPBE": 0.51}, "rates": {"about": "The common logarithm of (kT/h) exp(−E/kT), per second, for this jump once the vacancy is there, with the highest energy as E. The prefactor is assumed, so it may be a power of ten or two off. In our tests, larger cells changed such barriers by up to 7%, or by up to about 2.5 powers of ten at 105 °C.", "105 °C": {"r²SCAN": 5.0, "PBEsol": 6.1, "RPBE": 6.1}, "400 °C": {"r²SCAN": 8.7, "PBEsol": 9.3, "RPBE": 9.3}}}, "along the path, in r²SCAN": {"the atom's progress along the jump at each image, Å": [0.36, 0.61, 0.87, 1.15, 1.43, 1.72, 1.99, 2.26, 2.51], "energy at each image, eV": [0.0, 0.05, 0.22, 0.46, 0.59, 0.46, 0.22, 0.05, 0.0], "K in each stretch between images, µΩ·cm": [119, 95, 85, 58, 58, 85, 95, 119], "its nearest atoms in r²SCAN, Å": {"at the start": ["3 Ta at 2.88", "3 Ta at 3.00", "1 Ta at 3.07", "2 Ta at 3.08", "1 Ta at 3.22"], "at the top": ["6 Ta at 2.85"]}, "the whole defect's resistivity, µΩ·cm per at.%": {"by our script, with Ziman's formula, along the jump": {"at the start": 8.27, "at the middle image": 10.4}, "at the start, as a mean over directions": {"by that formula": 8.43, "by the program's own solver, in r²SCAN": 7.9}}}, "series": ["The electrons' wind on dissolved Hf in conductors for wiring", "The electrons' wind on atoms that jump 2.86 Å into a vacancy of Ta"], "structures, in r²SCAN": {"crystal": {"primitive vectors, Å": [[-1.6527, 1.6527, 1.6527], [1.6527, -1.6527, 1.6527], [1.6527, 1.6527, -1.6527]], "atoms, Å": ["Ta 0 0 0"], "supercell, in primitive vectors": [[4, 0, 0], [0, 4, 0], [0, 0, 4]]}, "the jump's two sites, Å": [[0.0, 0.0, 0.0], [1.6527, 1.6527, 1.6527]], "the atom and its nearest at the start, from its first site": ["Hf 0.206 0.206 0.207", "Ta -1.786 1.676 1.676", "Ta 1.676 1.676 -1.786", "Ta 1.677 -1.786 1.678", "Ta -1.642 -1.644 1.678", "Ta -1.643 1.677 -1.644", "Ta 1.679 -1.643 -1.643", "Ta 0.064 3.273 0.063", "Ta 3.275 0.063 0.062", "Ta 0.06 0.062 3.277", "Ta -1.652 -1.653 -1.652", "Ta -3.299 -0.011 -0.012", "Ta -0.01 -3.3 -0.009", "Ta -0.011 -0.011 -3.302", "Ta 3.202 0.089 3.205", "Ta 0.086 3.204 3.207", "Ta 3.208 3.206 0.083"], "the atom and its nearest at the top, from its first site": ["Hf 0.826 0.826 0.826", "Ta 1.663 1.661 -1.762", "Ta -0.011 -0.009 3.415", "Ta 1.663 -1.765 1.663", "Ta 3.418 -0.011 -0.011", "Ta -1.766 1.663 1.663", "Ta -0.01 3.418 -0.011", "Ta -1.554 1.582 -1.556", "Ta 3.207 0.07 3.209", "Ta -1.557 -1.556 1.584", "Ta 3.21 3.209 0.069", "Ta 0.069 3.208 3.21", "Ta 1.584 -1.556 -1.558", "Ta 3.256 3.255 3.252", "Ta -1.604 -1.602 -1.599", "Ta 1.647 5.012 1.647", "Ta 0.006 -3.359 0.006", "Ta 0.008 0.007 -3.361", "Ta -3.361 0.007 0.006", "Ta 5.014 1.646 1.647", "Ta 1.645 1.646 5.014"]}, "run_times": ["r²SCAN relaxation of the perfect crystal (1 atoms): 8 s on 8 vCPUs (AMD EPYC).", "r²SCAN relaxations and nudged elastic band in the DFT code, in which at least one calculation stopped for want of memory (63 atoms): 4,449 s on 16 vCPUs (Intel Xeon 6975P-C).", "r²SCAN relaxations and nudged elastic band in the DFT code (63 atoms): 185 s on one H100.", "r²SCAN single points along a jump, with their models in local orbitals, in the DFT code (63 atoms): 2,059 s on 16 vCPUs (Intel Xeon 6975P-C).", "PBEsol stresses of the perfect crystal, for its volume, in the DFT code (1 atoms): 8 s on 8 vCPUs (AMD EPYC).", "PBEsol single points along a jump, with their models in local orbitals, in the DFT code (63 atoms): 1,251 s on 16 vCPUs (AMD EPYC).", "RPBE stresses of the perfect crystal, for its volume, in the DFT code (1 atoms): 8 s on 8 vCPUs (AMD EPYC).", "RPBE single points along a jump, with their models in local orbitals, in the DFT code (63 atoms): 1,226 s on 16 vCPUs (AMD EPYC).", "LAK stresses of the perfect crystal, for its volume, in the DFT code (1 atoms): 8 s on 8 vCPUs (AMD EPYC).", "LAK single points along a jump, with their models in local orbitals, in the DFT code (63 atoms): 2,144 s on 16 vCPUs (AMD EPYC).", "r²SCAN residual resistivity in the DFT code (63 atoms): 447 s on 16 vCPUs (Intel Xeon)."]}